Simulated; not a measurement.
{"formula": "NH4Be(NH3)F3·NH3", "space_group": "P2_12_12_1", "property": "band gap", "method": {"name": "HSE06, without phonons or spin–orbit coupling, but for the values that name the coupling", "program": "dft", "known_error": "In our tests on crystals of molecules or rare-gas atoms, HSE06's gap was 2 to 4.6 eV narrower than our G₀W₀'s and 3.8 narrower than one measured band gap, though 0.3 above one edge of absorption."}, "values": {"band_gap_eV": 6.96, "gap_type": "direct", "valence_top_at": "Γ", "conduction_bottom_at": "Γ", "least_direct_gap_eV": 6.96, "band_gap_with_spin_orbit_eV": 6.96}, "structure": {"cell": {"a": 6.432, "b": 8.037, "c": 10.484}, "sites": [["Be", "4a", 0.0336, 0.1334, 0.1056], ["N", "4a", 0.0387, 0.349, 0.0816], ["N", "4a", 0.0565, 0.1886, 0.7462], ["N", "4a", 0.2772, 0.7685, 0.9128], ["H", "4a", 0.0055, 0.1502, 0.8345], ["H", "4a", 0.0728, 0.7247, 0.8119], ["H", "4a", 0.0291, 0.4188, 0.1629], ["H", "4a", 0.0745, 0.8878, 0.4799], ["H", "4a", 0.1003, 0.1877, 0.3613], ["H", "4a", 0.1313, 0.0898, 0.7029], ["H", "4a", 0.1615, 0.2843, 0.7569], ["H", "4a", 0.1773, 0.3852, 0.0423], ["H", "4a", 0.1714, 0.3323, 0.4625], ["H", "4a", 0.2349, 0.8587, 0.9755], ["F", "4a", 0.0494, 0.5526, 0.5186], ["F", "4a", 0.1081, 0.5934, 0.2803], ["F", "4a", 0.2417, 0.9271, 0.6273]], "relaxed_in": "r²SCAN+rVV10", "starting_structure": "a calculated one from the Materials Project"}, "ground_state": {"method": "r²SCAN+rVV10", "program": "dft", "energy_above_hull_meV_per_atom": 2, "band_gap_eV": 5.71, "magnetic_order": "none"}, "notes_on_the_results": {"notes": ["Spin–orbit coupling doesn't change the gap in r²SCAN on this structure, and so is taken not to change HSE06's."]}, "run_times": {"this_property": ["HSE06 single point with band energies (68 atoms, 12 k-points, bands at 6 k-points): 20 s on 16 vCPUs (AMD EPYC).", "r²SCAN single point, 2 runs (68 atoms): 5 s (24 k-points) and 10 s (72 k-points) on 16 vCPUs (AMD EPYC).", "r²SCAN single point with band energies, 2 runs (68 atoms, 24 k-points): 6 s (bands at 4 k-points) and 19 s (bands at 42 k-points) on 16 vCPUs (AMD EPYC).", "r²SCAN+SOC single point with band energies (68 atoms, 24 k-points, with a search for the band edges over many further k-points): 76 s on 16 vCPUs (AMD EPYC).", "Together these used 36 vCPU-minutes.", "Of these, the runs added for a study of the band edges with spin–orbit coupling (methods run: r²SCAN, r²SCAN+SOC) used 31 vCPU-minutes.", "A calculation may also rest on runs that weren't added for it."]}}